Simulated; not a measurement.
{"formula": "CaSiO3", "space_group": "P-1", "property": "Seebeck coefficient against doping and temperature", "of": {"carriers": "electrons"}, "method": {"name": "Boltzmann equation at a constant relaxation time, on r²SCAN's bands with spin–orbit coupling", "program": "The DFT code and BoltzTraP2 26.3.1"}, "notes": ["BoltzTraP2 interpolated the bands from 183 k-points that symmetry leaves distinct, and misses further points near the edges by about 2 meV.", "Each mass is that of one parabolic band with as many electrons and the same conductivity or Seebeck coefficient.", "The values without an axis are for grains of all orientations side by side. In so low a symmetry the axes are the conductivity's principal ones, which are found anew at each doping and temperature.", "While one sign of carrier conducts, the coefficient depends on how the relaxation time changes with energy, and not on its length. The second set of values has scattering in proportion to the density of states, which in doped crystals missed measurements by more, nearly always falling short, and sometimes had the wrong sign.", "The highest power factor is sought among the dopings of 10¹⁷ to 10²¹ per cm³ that give the coefficient the carriers' own sign, and leave the Fermi level within 0.5 eV of the gap.", "Doping only moves the Fermi level in the static crystal's bands, which is crude at 10²¹ per cm³. Phonon drag and polarons are left out, and whether the crystal can be so doped or so heated isn't calculated.", "The remaining notes are on the crystal's structure and ground state.", "The gap in r²SCAN is typically 20 to 30% too narrow, by our tests."], "caution": "Some of these results are doubtful; see the notes after them.", "values": {"net_doping_per_cm3": [1e+18, 1e+19, 1e+20, 1e+21], "seebeck_coefficient_microvolt_per_K": {"300 K": [-404, -213, -68, null], "600 K": [-494, -298, -124, null], "900 K": [-548, -351, -167, null]}, "seebeck_coefficient_with_scattering_by_density_of_states_microvolt_per_K": {"300 K": [-354, -170, -44, null], "600 K": [-445, -251, -87, null], "900 K": [-497, -301, -123, null]}, "seebeck_coefficient_by_axis_microvolt_per_K": {"best conducting": {"300 K": [-404, -213, -69, null], "600 K": [-494, -298, -125, null], "900 K": [-548, -351, -167, null]}, "second": {"300 K": [-404, -213, -69, null], "600 K": [-494, -299, -125, null], "900 K": [-548, -352, -168, null]}, "third": {"300 K": [-404, -213, -68, null], "600 K": [-493, -298, -124, null], "900 K": [-546, -349, -165, null]}}, "conductivity_over_relaxation_time_1e18_per_ohm_m_s": {"300 K": [0.056, 0.55, 5.3, null], "600 K": [0.054, 0.54, 5.2, null], "900 K": [0.052, 0.52, 5.1, null]}, "conductivity_over_relaxation_time_by_axis_1e18_per_ohm_m_s": {"best conducting": {"300 K": [0.057, 0.57, 5.4, null], "600 K": [0.055, 0.55, 5.3, null], "900 K": [0.054, 0.54, 5.2, null]}, "second": {"300 K": [0.056, 0.56, 5.4, null], "600 K": [0.055, 0.55, 5.3, null], "900 K": [0.054, 0.53, 5.2, null]}, "third": {"300 K": [0.053, 0.53, 5.1, null], "600 K": [0.052, 0.52, 5.0, null], "900 K": [0.05, 0.5, 4.8, null]}}, "fermi_level_above_the_conduction_band_bottom_eV": {"300 K": [-0.06, 0.01, 0.15, null], "600 K": [-0.17, -0.04, 0.13, null], "900 K": [-0.3, -0.12, 0.11, null]}, "conductivity_mass_in_electron_masses": {"300 K": [0.51, 0.51, 0.53, null], "600 K": [0.52, 0.52, 0.54, null], "900 K": [0.54, 0.54, 0.55, null]}, "seebeck_mass_in_electron_masses": {"300 K": [0.5, 0.5, 0.5, null], "600 K": [0.5, 0.5, 0.51, null], "900 K": [0.51, 0.51, 0.51, null]}, "highest_power_factor_over_relaxation_time_1e10_W_per_m_K2_s": {"300 K": 2.9, "600 K": 8.1, "900 K": 15}, "doping_at_that_power_factor_per_cm3": {"300 K": 3e+19, "600 K": 9e+19, "900 K": 2e+20}, "seebeck_coefficient_at_that_power_factor_microvolt_per_K": {"300 K": -130, "600 K": -134, "900 K": -135}, "gap_of_these_bands_eV": 5.57}, "structure": {"cell": {"a": 7.075, "b": 7.32, "c": 7.925, "alpha": 103.42, "beta": 95.33, "gamma": 90.05}, "sites": [["Ca", "2i", 0.0289, 0.2509, 0.0054], ["Ca", "2i", 0.2602, 0.9235, 0.6996], ["Ca", "2i", 0.2633, 0.4293, 0.7039], ["Si", "2i", 0.2302, 0.5462, 0.3152], ["Si", "2i", 0.2308, 0.1119, 0.3149], ["Si", "2i", 0.4434, 0.7763, 0.103], ["O", "2i", 0.0346, 0.5634, 0.1983], ["O", "2i", 0.0357, 0.036, 0.1963], ["O", "2i", 0.2348, 0.1266, 0.5183], ["O", "2i", 0.2358, 0.6328, 0.5199], ["O", "2i", 0.2724, 0.3208, 0.2801], ["O", "2i", 0.2998, 0.731, 0.9288], ["O", "2i", 0.3298, 0.2267, 0.9021], ["O", "2i", 0.4063, 0.6293, 0.2296], ["O", "2i", 0.4075, 0.9877, 0.2273]], "relaxed_in": "r²SCAN", "starting_structure": "a measured one from the Crystallography Open Database"}, "ground_state": {"method": "r²SCAN", "program": "dft", "energy_above_hull_meV_per_atom": 0, "magnetic_order": "none"}, "notes_on_the_results": {"notes": ["The bands have a gap of 5.57 eV, against a gap of 5.57 eV without spin–orbit coupling.", "Within 0.3 eV of their bottom, the conduction bands have minima at Γ (one valley).", "A null Seebeck coefficient at one doping is where the Fermi level would lie over 0.5 eV beyond the gap, which wasn't calculated."], "on_the_method": {"known_error": "In our only tests with gaps over 1 eV in r²SCAN, on three oxides and TiCoSb, whose gaps reach 2.2 eV, it fell short of all 14 measured coefficients, typically by a third."}}, "run_times": {"this_property": ["r²SCAN+SOC single point with band energies, 3 runs (30 atoms, 24 k-points): from 53 s (bands at 62 k-points) to 1.7 min (bands at 111 k-points) on 16 vCPUs (AMD EPYC), summing to 3.5 min.", "BoltzTraP2, band interpolation and Boltzmann transport (30 atoms, 20 bands, 183 irreducible k-points): 5 s on 4 vCPUs (AMD EPYC).", "BoltzTraP2, band interpolation and search for valleys (30 atoms, 20 bands, 183 irreducible k-points): 2 s on 4 vCPUs (AMD EPYC).", "Together these used 56 vCPU-minutes."]}}